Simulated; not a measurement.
{"formula": "NaLi2PuCl8", "space_group": "P-1", "property": "Bader charges", "method": {"name": "r²SCAN+U (U = 1 eV on Pu), with Bader's analysis of the density", "program": "our DFT code", "known_error": "In our tests on over 100 crystals, our DFT code's and VASP's mean charges of an element differed by 0.01 e in the median, and by about 0.3 e at most, in perchlorates, where our DFT code's match a calculation with all the electrons."}, "notes": ["Sites are numbered by element in the order of the structure's list, and are given only where an element's atoms differ by 0.05 e or more.", "A Bader charge is not an oxidation state: in a salt it's usually smaller, and in an alloy it also counts how the atoms share the space.", "Our own script averages the atoms' charges, and gives any maximum of the density on a bond between two like atoms of a non-metal or metalloid to those atoms.", "The values leave out spin–orbit coupling.", "The remaining notes are on the crystal's structure and ground state.", "r²SCAN+U can choose the wrong magnetic order, or give one to a crystal that really has none."], "caution": "The crystal's structure or ground state is in some doubt; see the notes after the results.", "values": {"mean_charges_e": {"Na": 0.89, "Li": 0.9, "Pu": 2.31, "Cl": -0.63}, "charges_of_unlike_sites_e": {"Cl1": -0.49, "Cl2": -0.61, "Cl3": -0.54, "Cl4": -0.86}, "mean_basin_volumes_Å3": {"Na": 9.8, "Li": 3.8, "Pu": 16.8, "Cl": 35.4}}, "structure": {"cell": {"a": 6.374, "b": 6.565, "c": 8.261, "alpha": 72.97, "beta": 90.15, "gamma": 78.41}, "sites": [["Na", "1a", 0, 0, 0], ["Li", "2i", 0.4598, 0.3602, 0.1632], ["Pu", "1b", 0, 0, 0.5], ["Cl", "2i", 0.1309, 0.218, 0.6652], ["Cl", "2i", 0.1112, 0.242, 0.223], ["Cl", "2i", 0.3644, 0.7475, 0.5485], ["Cl", "2i", 0.3857, 0.7333, 0.0619]], "relaxed_in": "r²SCAN+U (U = 1 eV on Pu)", "starting_structure": "a calculated one from the Alexandria database"}, "ground_state": {"method": "r²SCAN+U", "program": "our DFT code", "energy_above_hull_meV_per_atom": 100, "magnetic_order": "ferromagnetic", "kind_of_order_is_decided_in_this_method": false}, "notes_on_the_results": {"notes": ["The remaining notes are on the crystal's structure and ground state.", "The crystal's relaxation moved far from the starting structure.", "The ground state's moments on plutonium are the spins alone, without the orbital moments that spin–orbit coupling brings. The real moments on plutonium, and their order, may be quite different, or they may vanish.", "The magnetic order is undecided, since the lowest states are too close to rank with confidence.", "The gap depends on the order: in r²SCAN+U and on the same k-points, another state, with opposed spins and no net moment, has a gap that is 0.05 eV wider."]}, "run_times": {"this_property": ["Our DFT code, r²SCAN+U single point with Bader charges (12 atoms, 144 k-points, spin-polarised): 44 s on 16 vCPUs (Intel Xeon)."]}}